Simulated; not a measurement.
{"formula": "Hg3S2F2", "space_group": "I2_13", "property": "elastic stiffness", "method": {"name": "r²SCAN, from the stresses under strains of about 1% with the atoms relaxed, at 0 K", "program": "dft", "known_error": "In our tests of r²SCAN on semiconductors and insulators without moments, the bulk modulus was typically 6% from the measured one (167 crystals), and the shear modulus 4%, mostly too high (57)."}, "notes": ["The constants are the independent ones, in Voigt's notation.", "The first three moduli are a polycrystal's, as Hill's means of Reuss's and Voigt's bounds, and they give the sound speeds and the Debye temperature. The hydrostatic bulk modulus is a single crystal's, in the limit of zero pressure. The minimum conductivity is Cahill's estimate of what vibrations alone would carry in the same solid fully disordered, at high temperature, and isn't the crystal's.", "An elastically stable crystal can still have unstable vibrations.", "The values leave out spin–orbit coupling.", "The remaining notes are on the crystal's structure and ground state.", "The gap in r²SCAN is typically 20 to 30% too narrow, by our tests."], "caution": "Some of these results are doubtful; see the notes after them.", "structure": {"cell": {"a": 8.183}, "sites": [["Hg", "12b", 0.3278, 0, 0.25], ["S", "8a", 0.2887, 0.2887, 0.2887], ["F", "8a", 0.033, 0.033, 0.033]], "relaxed_in": "r²SCAN", "starting_structure": "a measured one from the Crystallography Open Database"}, "values": {"bulk_modulus_GPa": 39.5, "shear_modulus_GPa": 10.3, "young_modulus_GPa": 28.4, "poisson_ratio": 0.38, "elastically_stable": true, "elastic_constants_GPa": {"C11": 72.6, "C12": 22.9, "C44": 5.2}, "density_g_per_cm3": 8.53, "hydrostatic_bulk_modulus_GPa": 39.5, "bulk_modulus_bounds_GPa": [39.5, 39.5], "shear_modulus_bounds_GPa": [7.5, 13.1], "universal_anisotropy_index": 3.7, "bulk_over_shear_modulus": 3.83, "young_moduli_along_x_y_z_GPa": [61.6, 61.6, 61.6], "linear_compressibilities_along_x_y_z_per_TPa": [8.45, 8.45, 8.45], "longitudinal_sound_speed_km_per_s": 2.5, "transverse_sound_speed_km_per_s": 1.1, "mean_sound_speed_km_per_s": 1.24, "debye_temperature_K": 137, "minimum_lattice_thermal_conductivity_W_per_m_K": 0.36}, "measured": ["Measured: density 8.64 g/cm³ (powder, pycnometry)."], "ground_state": {"method": "r²SCAN", "program": "dft", "energy_above_hull_meV_per_atom": 0, "magnetic_order": "none"}, "notes_on_the_results": {"notes": ["The crystal is so anisotropic that its polycrystal's shear modulus, and what follows from that, is only a rough guide."]}, "run_times": {"this_property": ["r²SCAN relaxation in a fixed cell for the elastic constants, 2 runs (14 atoms, 4×4×4 k-mesh): 19 s (5 steps) and 21 s (6 steps) on 16 vCPUs (AMD EPYC).", "r²SCAN relaxation in a fixed cell for the elastic constants (14 atoms, 4×4×4 k-mesh, 1 step): 13 s on 4 vCPUs (AMD EPYC).", "Together these used 12 vCPU-minutes."]}}